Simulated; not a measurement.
{"material": "amorphous Ti₀.₈Si₀.₂O₂ on 4H-SiC", "family": "amorphous insulators on GaN and silicon carbide", "design": {"channel": "4H-SiC", "host": "Ti", "guest": "Si", "share": 0.2, "nitrogen": 0}, "what": "one periodic stack of amorphous Ti₀.₈Si₀.₂O₂ and 4H-SiC(0001), with two interfaces", "formula": "Ti28C120H24O82Si127", "method": "Quenched from the melt with the learned potential PET-MAD, and partly relaxed in r²SCAN with the channel's inner planes held. The barriers use this stack's line-up, HSE06 edges for the channel, and dielectric-dependent PBE0 edges for the vibrating glass. The channel is two mirrored halves, whose backs are capped with hydrogen and face each other across a gap.", "check_against_measurements": {"summary": "Barriers for holes were compared with 18 photoemission values from three groups, mostly of simple oxides on GaN. A change of insulator within one group's values was 0.63 eV off, against 1.03 eV for predicting no change, but among the metal oxides alone it was hardly better than predicting no change. Barriers for electrons failed the same check (1.6 eV off, no better than no change), and oxynitrides, the interface's own dipole and the other properties are unchecked.", "properties": {"barrier for holes": {"bar": "missed, with an error in a change of 0.63 eV, where 0.5 was allowed and predicting no change gives 1.03", "least_change_taken_as_resolved": "0.65 eV"}}, "failed": {"barrier for electrons": "an error in a change of 1.63 eV, against a bar of 0.50 and 1.60 for predicting no change"}}, "caveats": ["The hybrid's gaps of these glasses can miss those of real films by about 2 eV either way. Silica's is 9.9 eV against a measured 8.9 (Afanas'ev and Stesmans, 2000), and MgO's barriers on GaN are 2.3 eV for holes and 0.1 for electrons, against a measured 1.2 and 2.8 (Supardan and colleagues, 2019)."], "caution": "Some of these results are doubtful; see the notes after them.", "quench_ps": 13.8, "barriers_ev": {"electrons": -0.162, "holes": 2.279}, "r2scan_gap_at_one_k_point_ev": 2.078, "largest_force_left_ev_angstrom": 0.545, "structure_from_learned_potential": {"lattice_angstrom": [[9.228, 5.328, 0.0], [-9.228, 5.328, 0.0], [0.0, 0.0, 45.289]], "sites_fractional": [["Si", 0.9973, 0.4977, 0.6052], ["Si", 0.1628, 0.8328, 0.6037], ["Si", 0.9996, 0.0013, 0.6046], ["Si", 0.1649, 0.3365, 0.6048], ["Si", 0.329, 0.6673, 0.6062], ["Si", 0.3289, 0.1699, 0.6067], ["Si", 0.4973, 0.501, 0.6048], ["Si", 0.6671, 0.8351, 0.6057], ["Si", 0.4983, 0.9995, 0.6048], ["Si", 0.6674, 0.3331, 0.6049], ["Si", 0.8319, 0.6702, 0.6048], ["Si", 0.8296, 0.1653, 0.605], ["C", 0.1636, 0.666, 0.5912], ["C", 0.3317, 0.003, 0.5921], ["C", 0.1655, 0.1695, 0.5912], ["C", 0.3316, 0.5029, 0.5911], ["C", 0.498, 0.8319, 0.5918], ["C", 0.4981, 0.3329, 0.5921], ["C", 0.6638, 0.6673, 0.5913], ["C", 0.8326, 0.0005, 0.5911], ["C", 0.6639, 0.1651, 0.5905], ["C", 0.8332, 0.5024, 0.5915], ["C", 0.9988, 0.8347, 0.5902], ["C", 0.997, 0.3321, 0.591], ["Si", 0.166, 0.6662, 0.5496], ["Si", 0.3333, 0.0012, 0.5499], ["Si", 0.1666, 0.1672, 0.5497], ["Si", 0.3332, 0.5009, 0.5496], ["Si", 0.4996, 0.8327, 0.5499], ["Si", 0.4993, 0.3328, 0.55], ["Si", 0.6659, 0.6668, 0.5497], ["Si", 0.8332, 0.0001, 0.5496], ["Si", 0.6661, 0.1661, 0.5494], ["Si", 0.8336, 0.5006, 0.5498], ["Si", 0.9997, 0.8334, 0.5492], ["Si", 0.9993, 0.3329, 0.5495], ["C", 0.1667, 0.5, 0.5357], ["C", 0.3333, 0.8333, 0.5357], ["C", 0.1667, 1.0, 0.5357], ["C", 0.3333, 0.3333, 0.5357], ["C", 0.5, 0.6667, 0.5357], ["C", 0.5, 0.1667, 0.5357], ["C", 0.6667, 0.5, 0.5357], ["C", 0.8333, 0.8333, 0.5357], ["C", 0.6667, 1.0, 0.5357], ["C", 0.8333, 0.3333, 0.5357], ["C", 0.0, 0.6667, 0.5357], ["C", 0.0, 0.1667, 0.5357], ["Si", 0.1667, 0.5, 0.4939], ["Si", 0.3333, 0.8333, 0.4939], ["Si", 0.1667, 1.0, 0.4939], ["Si", 0.3333, 0.3333, 0.4939], ["Si", 0.5, 0.6667, 0.4939], ["Si", 0.5, 0.1667, 0.4939], ["Si", 0.6667, 0.5, 0.4939], ["Si", 0.8333, 0.8333, 0.4939], ["Si", 0.6667, 1.0, 0.4939], ["Si", 0.8333, 0.3333, 0.4939], ["Si", 0.0, 0.6667, 0.4939], ["Si", 0.0, 0.1667, 0.4939], ["C", 0.1667, 0.6667, 0.48], ["C", 0.3333, 0.0, 0.48], ["C", 0.1667, 0.1667, 0.48], ["C", 0.3333, 0.5, 0.48], ["C", 0.5, 0.8333, 0.48], ["C", 0.5, 0.3333, 0.48], ["C", 0.6667, 0.6667, 0.48], ["C", 0.8333, 0.0, 0.48], ["C", 0.6667, 0.1667, 0.48], ["C", 0.8333, 0.5, 0.48], ["C", 0.0, 0.8333, 0.48], ["C", 0.0, 0.3333, 0.48], ["Si", 0.1667, 0.6667, 0.4383], ["Si", 0.3333, 0.0, 0.4383], ["Si", 0.1667, 0.1667, 0.4383], ["Si", 0.3333, 0.5, 0.4383], ["Si", 0.5, 0.8333, 0.4383], ["Si", 0.5, 0.3333, 0.4383], ["Si", 0.6667, 0.6667, 0.4383], ["Si", 0.8333, 0.0, 0.4383], ["Si", 0.6667, 0.1667, 0.4383], ["Si", 0.8333, 0.5, 0.4383], ["Si", 0.0, 0.8333, 0.4383], ["Si", 0.0, 0.3333, 0.4383], ["C", 1.0, 0.5, 0.4245], ["C", 0.1667, 0.8333, 0.4245], ["C", 0.0, 0.0, 0.4245], ["C", 0.1667, 0.3333, 0.4245], ["C", 0.3333, 0.6667, 0.4245], ["C", 0.3333, 0.1667, 0.4245], ["C", 0.5, 0.5, 0.4245], ["C", 0.6667, 0.8333, 0.4245], ["C", 0.5, 1.0, 0.4245], ["C", 0.6667, 0.3333, 0.4245], ["C", 0.8333, 0.6667, 0.4245], ["C", 0.8333, 0.1667, 0.4245], ["Si", 1.0, 0.5, 0.3827], ["Si", 0.1667, 0.8333, 0.3827], ["Si", 0.0, 0.0, 0.3827], ["Si", 0.1667, 0.3333, 0.3827], ["Si", 0.3333, 0.6667, 0.3827], ["Si", 0.3333, 0.1667, 0.3827], ["Si", 0.5, 0.5, 0.3827], ["Si", 0.6667, 0.8333, 0.3827], ["Si", 0.5, 1.0, 0.3827], ["Si", 0.6667, 0.3333, 0.3827], ["Si", 0.8333, 0.6667, 0.3827], ["Si", 0.8333, 0.1667, 0.3827], ["C", 0.1667, 0.6667, 0.3688], ["C", 0.3333, 0.0, 0.3688], ["C", 0.1667, 0.1667, 0.3688], ["C", 0.3333, 0.5, 0.3688], ["C", 0.5, 0.8333, 0.3688], ["C", 0.5, 0.3333, 0.3688], ["C", 0.6667, 0.6667, 0.3688], ["C", 0.8333, 0.0, 0.3688], ["C", 0.6667, 0.1667, 0.3688], ["C", 0.8333, 0.5, 0.3688], ["C", 0.0, 0.8333, 0.3688], ["C", 0.0, 0.3333, 0.3688], ["H", 0.1667, 0.6667, 0.3452], ["H", 0.3333, 0.0, 0.3452], ["H", 0.1667, 0.1667, 0.3452], ["H", 0.3333, 0.5, 0.3452], ["H", 0.5, 0.8333, 0.3452], ["H", 0.5, 0.3333, 0.3452], ["H", 0.6667, 0.6667, 0.3452], ["H", 0.8333, 0.0, 0.3452], ["H", 0.6667, 0.1667, 0.3452], ["H", 0.8333, 0.5, 0.3452], ["H", 0.0, 0.8333, 0.3452], ["H", 0.0, 0.3333, 0.3452], ["Si", 0.9979, 0.5026, 0.0007], ["Si", 0.1599, 0.8347, 0.9976], ["Si", 0.9983, 0.008, 0.9994], ["Si", 0.1651, 0.3365, 0.0018], ["Si", 0.3331, 0.672, 0.9993], ["Si", 0.3307, 0.1694, 0.0004], ["Si", 0.4953, 0.5002, 0.9994], ["Si", 0.6623, 0.8361, 0.9991], ["Si", 0.4992, 0.0019, 0.9998], ["Si", 0.6679, 0.3373, 0.0004], ["Si", 0.8314, 0.6731, 0.9998], ["Si", 0.8327, 0.1728, 0.0006], ["C", 0.1654, 0.6709, 0.0126], ["C", 0.3299, 0.0004, 0.0121], ["C", 0.1654, 0.1693, 0.0147], ["C", 0.3321, 0.5047, 0.0138], ["C", 0.4983, 0.836, 0.0143], ["C", 0.4993, 0.3354, 0.0136], ["C", 0.6626, 0.6685, 0.0127], ["C", 0.8299, 0.0029, 0.0132], ["C", 0.6648, 0.1688, 0.0139], ["C", 0.8327, 0.5059, 0.0141], ["C", 0.9984, 0.8394, 0.0132], ["C", 0.9989, 0.3367, 0.0149], ["Si", 0.1667, 0.6678, 0.055], ["Si", 0.3323, 0.9995, 0.0549], ["Si", 0.1663, 0.1666, 0.0559], ["Si", 0.3334, 0.5012, 0.0555], ["Si", 0.4998, 0.8337, 0.0556], ["Si", 0.4999, 0.3338, 0.0555], ["Si", 0.6657, 0.6669, 0.0551], ["Si", 0.8326, 0.0003, 0.0553], ["Si", 0.6663, 0.1667, 0.0556], ["Si", 0.8332, 0.5013, 0.0556], ["Si", 0.0001, 0.8346, 0.0551], ["Si", 0.9997, 0.3338, 0.0561], ["C", 0.1667, 0.5, 0.0694], ["C", 0.3333, 0.8333, 0.0694], ["C", 0.1667, 1.0, 0.0694], ["C", 0.3333, 0.3333, 0.0694], ["C", 0.5, 0.6667, 0.0694], ["C", 0.5, 0.1667, 0.0694], ["C", 0.6667, 0.5, 0.0694], ["C", 0.8333, 0.8333, 0.0694], ["C", 0.6667, 1.0, 0.0694], ["C", 0.8333, 0.3333, 0.0694], ["C", 0.0, 0.6667, 0.0694], ["C", 0.0, 0.1667, 0.0694], ["Si", 0.1667, 0.5, 0.1112], ["Si", 0.3333, 0.8333, 0.1112], ["Si", 0.1667, 1.0, 0.1112], ["Si", 0.3333, 0.3333, 0.1112], ["Si", 0.5, 0.6667, 0.1112], ["Si", 0.5, 0.1667, 0.1112], ["Si", 0.6667, 0.5, 0.1112], ["Si", 0.8333, 0.8333, 0.1112], ["Si", 0.6667, 1.0, 0.1112], ["Si", 0.8333, 0.3333, 0.1112], ["Si", 0.0, 0.6667, 0.1112], ["Si", 0.0, 0.1667, 0.1112], ["C", 0.1667, 0.6667, 0.1251], ["C", 0.3333, 0.0, 0.1251], ["C", 0.1667, 0.1667, 0.1251], ["C", 0.3333, 0.5, 0.1251], ["C", 0.5, 0.8333, 0.1251], ["C", 0.5, 0.3333, 0.1251], ["C", 0.6667, 0.6667, 0.1251], ["C", 0.8333, 0.0, 0.1251], ["C", 0.6667, 0.1667, 0.1251], ["C", 0.8333, 0.5, 0.1251], ["C", 0.0, 0.8333, 0.1251], ["C", 0.0, 0.3333, 0.1251], ["Si", 0.1667, 0.6667, 0.1668], ["Si", 0.3333, 0.0, 0.1668], ["Si", 0.1667, 0.1667, 0.1668], ["Si", 0.3333, 0.5, 0.1668], ["Si", 0.5, 0.8333, 0.1668], ["Si", 0.5, 0.3333, 0.1668], ["Si", 0.6667, 0.6667, 0.1668], ["Si", 0.8333, 0.0, 0.1668], ["Si", 0.6667, 0.1667, 0.1668], ["Si", 0.8333, 0.5, 0.1668], ["Si", 0.0, 0.8333, 0.1668], ["Si", 0.0, 0.3333, 0.1668], ["C", 1.0, 0.5, 0.1806], ["C", 0.1667, 0.8333, 0.1806], ["C", 0.0, 0.0, 0.1806], ["C", 0.1667, 0.3333, 0.1806], ["C", 0.3333, 0.6667, 0.1806], ["C", 0.3333, 0.1667, 0.1806], ["C", 0.5, 0.5, 0.1806], ["C", 0.6667, 0.8333, 0.1806], ["C", 0.5, 1.0, 0.1806], ["C", 0.6667, 0.3333, 0.1806], ["C", 0.8333, 0.6667, 0.1806], ["C", 0.8333, 0.1667, 0.1806], ["Si", 1.0, 0.5, 0.2224], ["Si", 0.1667, 0.8333, 0.2224], ["Si", 0.0, 0.0, 0.2224], ["Si", 0.1667, 0.3333, 0.2224], ["Si", 0.3333, 0.6667, 0.2224], ["Si", 0.3333, 0.1667, 0.2224], ["Si", 0.5, 0.5, 0.2224], ["Si", 0.6667, 0.8333, 0.2224], ["Si", 0.5, 1.0, 0.2224], ["Si", 0.6667, 0.3333, 0.2224], ["Si", 0.8333, 0.6667, 0.2224], ["Si", 0.8333, 0.1667, 0.2224], ["C", 0.1667, 0.6667, 0.2363], ["C", 0.3333, 0.0, 0.2363], ["C", 0.1667, 0.1667, 0.2363], ["C", 0.3333, 0.5, 0.2363], ["C", 0.5, 0.8333, 0.2363], ["C", 0.5, 0.3333, 0.2363], ["C", 0.6667, 0.6667, 0.2363], ["C", 0.8333, 0.0, 0.2363], ["C", 0.6667, 0.1667, 0.2363], ["C", 0.8333, 0.5, 0.2363], ["C", 0.0, 0.8333, 0.2363], ["C", 0.0, 0.3333, 0.2363], ["H", 0.1667, 0.6667, 0.2599], ["H", 0.3333, 0.0, 0.2599], ["H", 0.1667, 0.1667, 0.2599], ["H", 0.3333, 0.5, 0.2599], ["H", 0.5, 0.8333, 0.2599], ["H", 0.5, 0.3333, 0.2599], ["H", 0.6667, 0.6667, 0.2599], ["H", 0.8333, 0.0, 0.2599], ["H", 0.6667, 0.1667, 0.2599], ["H", 0.8333, 0.5, 0.2599], ["H", 0.0, 0.8333, 0.2599], ["H", 0.0, 0.3333, 0.2599], ["Ti", 0.1411, 0.9633, 0.6656], ["O", 0.3837, 0.8495, 0.7956], ["O", 0.3907, 0.4035, 0.851], ["O", 0.4957, 0.0826, 0.7619], ["Ti", 0.8383, 0.3756, 0.9398], ["O", 0.4849, 0.3562, 0.6942], ["O", 0.2764, 0.3271, 0.7493], ["Ti", 0.1315, 0.3334, 0.7296], ["Ti", 0.711, 0.7138, 0.7669], ["O", 0.7461, 0.322, 0.7952], ["O", 0.9947, 0.0311, 0.9634], ["O", 0.2524, 0.1601, 0.8252], ["O", 0.176, 0.3536, 0.6408], ["O", 0.237, 0.5637, 0.7399], ["O", 0.8021, 0.4757, 0.6877], ["O", 0.2848, 0.8222, 0.8606], ["Ti", 0.3651, 0.3553, 0.6673], ["O", 0.7148, 0.3605, 0.7419], ["O", 0.2589, 0.4163, 0.6921], ["O", 0.5015, 0.9915, 0.9633], ["O", 0.3925, 0.3032, 0.9059], ["O", 0.6823, 0.8498, 0.6419], ["O", 0.3088, 0.1758, 0.6436], ["O", 0.7902, 0.9652, 0.6919], ["O", 0.0165, 0.1422, 0.7228], ["O", 0.1342, 0.8268, 0.9612], ["Ti", 0.8623, 0.9367, 0.8846], ["O", 0.9865, 0.4917, 0.9648], ["Ti", 0.1182, 0.0107, 0.8043], ["O", 0.0285, 0.3434, 0.7639], ["O", 0.6857, 0.767, 0.8886], ["O", 0.2949, 0.9739, 0.6856], ["O", 0.6814, 0.3328, 0.9086], ["Ti", 0.6878, 0.1937, 0.7605], ["Ti", 0.538, 0.6181, 0.8715], ["O", 0.4602, 0.3733, 0.7948], ["Ti", 0.8423, 0.5299, 0.7657], ["O", 0.1346, 0.4274, 0.8668], ["Ti", 0.9738, 0.1636, 0.939], ["O", 0.6493, 0.5078, 0.873], ["O", 0.3076, 0.6669, 0.6424], ["Si", 0.4382, 0.9402, 0.8754], ["O", 0.0341, 0.6053, 0.7501], ["Si", 0.8449, 0.021, 0.7263], ["O", 0.5349, 0.561, 0.7526], ["O", 0.153, 0.2604, 0.9164], ["O", 0.9671, 0.0494, 0.7977], ["Si", 0.3963, 0.4465, 0.7719], ["O", 0.6465, 0.8372, 0.9628], ["O", 0.7951, 0.623, 0.7382], ["Si", 0.412, 0.3007, 0.8269], ["Si", 0.1801, 0.6722, 0.7289], ["Ti", 0.1193, 0.7264, 0.8384], ["O", 0.8127, 0.8809, 0.7453], ["Ti", 0.9555, 0.2802, 0.8713], ["O", 0.2893, 0.8346, 0.74], ["Ti", 0.5215, 0.2729, 0.8866], ["O", 0.6863, 0.3383, 0.9648], ["O", 0.1655, 0.837, 0.6401], ["O", 0.8473, 0.1963, 0.9641], ["O", 0.0915, 0.5966, 0.8087], ["O", 0.6905, 0.1682, 0.6871], ["Si", 0.8461, 0.0589, 0.8174], ["O", 0.685, 0.3307, 0.64], ["Ti", 0.696, 0.2149, 0.829], ["Ti", 0.5391, 0.8505, 0.8167], ["O", 0.8363, 0.6927, 0.9636], ["O", 0.0007, 0.3737, 0.6923], ["Ti", 0.8099, 0.5015, 0.8819], ["O", 0.9662, 0.6249, 0.8611], ["O", 0.3097, 0.5073, 0.7918], ["O", 0.4309, 0.0791, 0.888], ["O", 0.9976, 0.4776, 0.6413], ["O", 0.4953, 0.8719, 0.689], ["Ti", 0.1499, 0.4822, 0.6691], ["O", 0.5589, 0.0083, 0.8478], ["O", 0.4705, 0.479, 0.9633], ["O", 0.0076, 0.9941, 0.6404], ["O", 0.3854, 0.5403, 0.8982], ["O", 0.7949, 0.3348, 0.8604], ["O", 0.8354, 0.0257, 0.9156], ["O", 0.5294, 0.259, 0.8405], ["O", 0.815, 0.1617, 0.6409], ["Ti", 0.2547, 0.3678, 0.883], ["O", 0.8895, 0.2199, 0.8307], ["Ti", 0.976, 0.7577, 0.9358], ["O", 0.1644, 0.3284, 0.9657], ["Ti", 0.8096, 0.8019, 0.6694], ["O", 0.9889, 0.8613, 0.6884], ["O", 0.483, 0.4894, 0.6409], ["Ti", 0.672, 0.4926, 0.7084], ["O", 0.3473, 0.6908, 0.9628], ["O", 0.4952, 0.9829, 0.6409], ["O", 0.2236, 0.9772, 0.777], ["O", 0.9213, 0.3035, 0.9124], ["O", 0.7994, 0.6349, 0.791], ["Si", 0.3466, 0.9335, 0.7695], ["Ti", 0.4976, 0.8426, 0.9432], ["O", 0.784, 0.9369, 0.843], ["Ti", 0.3233, 0.3246, 0.9439], ["O", 0.6208, 0.7793, 0.792], ["Ti", 0.3393, 0.8438, 0.6701], ["O", 0.4797, 0.8715, 0.9034], ["O", 0.9073, 0.5725, 0.9187], ["O", 0.6811, 0.6527, 0.6901], ["O", 0.9669, 0.8621, 0.9047], ["O", 0.7003, 0.0531, 0.8004], ["O", 0.0669, 0.858, 0.8269], ["O", 0.7622, 0.1018, 0.7396], ["O", 0.0035, 0.1407, 0.8708], ["Ti", 0.662, 0.0065, 0.6693], ["O", 0.1854, 0.6691, 0.6926], ["Ti", 0.8163, 0.3346, 0.6681], ["Ti", 0.1507, 0.5158, 0.7796], ["O", 0.3231, 0.1801, 0.9641], ["O", 0.8306, 0.691, 0.6401], ["O", 0.4841, 0.708, 0.8441]]}, "structure_after_r2scan": {"lattice_angstrom": [[9.228, 5.328, 0.0], [-9.228, 5.328, 0.0], [0.0, 0.0, 45.289]], "sites_fractional": [["Si", 0.9988, 0.497, 0.6049], ["Si", 0.1645, 0.8304, 0.6035], ["Si", 0.0007, 0.9988, 0.6047], ["Si", 0.1663, 0.3344, 0.6043], ["Si", 0.331, 0.6656, 0.6053], ["Si", 0.3302, 0.1669, 0.6062], ["Si", 0.4984, 0.4999, 0.6045], ["Si", 0.6701, 0.835, 0.6054], ["Si", 0.5006, 0.9983, 0.6046], ["Si", 0.668, 0.3317, 0.6049], ["Si", 0.8332, 0.6678, 0.6045], ["Si", 0.831, 0.1647, 0.6049], ["C", 0.1648, 0.6644, 0.5909], ["C", 0.3332, 0.0009, 0.5921], ["C", 0.1663, 0.1671, 0.5914], ["C", 0.3329, 0.5009, 0.5908], ["C", 0.5004, 0.8313, 0.5916], ["C", 0.4991, 0.3317, 0.5922], ["C", 0.6654, 0.6663, 0.5914], ["C", 0.8349, 0.0004, 0.5911], ["C", 0.6651, 0.1646, 0.5906], ["C", 0.8338, 0.5005, 0.5915], ["C", 0.0, 0.8328, 0.5903], ["C", 0.9984, 0.3312, 0.5911], ["Si", 0.1659, 0.6658, 0.5494], ["Si", 0.3336, 0.0009, 0.5498], ["Si", 0.1665, 0.1667, 0.5496], ["Si", 0.3333, 0.5006, 0.5494], ["Si", 0.5003, 0.8326, 0.5498], ["Si", 0.4995, 0.3325, 0.5499], ["Si", 0.6661, 0.6667, 0.5496], ["Si", 0.8337, 0.0002, 0.5496], ["Si", 0.6662, 0.166, 0.5494], ["Si", 0.8337, 0.5003, 0.5497], ["Si", 0.9999, 0.833, 0.5492], ["Si", 0.9995, 0.3326, 0.5495], ["C", 0.1667, 0.5, 0.5357], ["C", 0.3333, 0.8333, 0.5357], ["C", 0.1667, 1.0, 0.5357], ["C", 0.3333, 0.3333, 0.5357], ["C", 0.5, 0.6667, 0.5357], ["C", 0.5, 0.1667, 0.5357], ["C", 0.6667, 0.5, 0.5357], ["C", 0.8333, 0.8333, 0.5357], ["C", 0.6667, 1.0, 0.5357], ["C", 0.8333, 0.3333, 0.5357], ["C", 0.0, 0.6667, 0.5357], ["C", 0.0, 0.1667, 0.5357], ["Si", 0.1667, 0.5, 0.4939], ["Si", 0.3333, 0.8333, 0.4939], ["Si", 0.1667, 1.0, 0.4939], ["Si", 0.3333, 0.3333, 0.4939], ["Si", 0.5, 0.6667, 0.4939], ["Si", 0.5, 0.1667, 0.4939], ["Si", 0.6667, 0.5, 0.4939], ["Si", 0.8333, 0.8333, 0.4939], ["Si", 0.6667, 1.0, 0.4939], ["Si", 0.8333, 0.3333, 0.4939], ["Si", 0.0, 0.6667, 0.4939], ["Si", 0.0, 0.1667, 0.4939], ["C", 0.1667, 0.6667, 0.48], ["C", 0.3333, 0.0, 0.48], ["C", 0.1667, 0.1667, 0.48], ["C", 0.3333, 0.5, 0.48], ["C", 0.5, 0.8333, 0.48], ["C", 0.5, 0.3333, 0.48], ["C", 0.6667, 0.6667, 0.48], ["C", 0.8333, 0.0, 0.48], ["C", 0.6667, 0.1667, 0.48], ["C", 0.8333, 0.5, 0.48], ["C", 0.0, 0.8333, 0.48], ["C", 0.0, 0.3333, 0.48], ["Si", 0.1667, 0.6667, 0.4383], ["Si", 0.3333, 0.0, 0.4383], ["Si", 0.1667, 0.1667, 0.4383], ["Si", 0.3333, 0.5, 0.4383], ["Si", 0.5, 0.8333, 0.4383], ["Si", 0.5, 0.3333, 0.4383], ["Si", 0.6667, 0.6667, 0.4383], ["Si", 0.8333, 0.0, 0.4383], ["Si", 0.6667, 0.1667, 0.4383], ["Si", 0.8333, 0.5, 0.4383], ["Si", 0.0, 0.8333, 0.4383], ["Si", 0.0, 0.3333, 0.4383], ["C", 1.0, 0.5, 0.4245], ["C", 0.1667, 0.8333, 0.4245], ["C", 0.0, 0.0, 0.4245], ["C", 0.1667, 0.3333, 0.4245], ["C", 0.3333, 0.6667, 0.4245], ["C", 0.3333, 0.1667, 0.4245], ["C", 0.5, 0.5, 0.4245], ["C", 0.6667, 0.8333, 0.4245], ["C", 0.5, 1.0, 0.4245], ["C", 0.6667, 0.3333, 0.4245], ["C", 0.8333, 0.6667, 0.4245], ["C", 0.8333, 0.1667, 0.4245], ["Si", 1.0, 0.5, 0.3827], ["Si", 0.1667, 0.8333, 0.3827], ["Si", 0.0, 0.0, 0.3827], ["Si", 0.1667, 0.3333, 0.3827], ["Si", 0.3333, 0.6667, 0.3827], ["Si", 0.3333, 0.1667, 0.3827], ["Si", 0.5, 0.5, 0.3827], ["Si", 0.6667, 0.8333, 0.3827], ["Si", 0.5, 1.0, 0.3827], ["Si", 0.6667, 0.3333, 0.3827], ["Si", 0.8333, 0.6667, 0.3827], ["Si", 0.8333, 0.1667, 0.3827], ["C", 0.1667, 0.6667, 0.3688], ["C", 0.3333, 0.0, 0.3688], ["C", 0.1667, 0.1667, 0.3688], ["C", 0.3333, 0.5, 0.3688], ["C", 0.5, 0.8333, 0.3688], ["C", 0.5, 0.3333, 0.3688], ["C", 0.6667, 0.6667, 0.3688], ["C", 0.8333, 0.0, 0.3688], ["C", 0.6667, 0.1667, 0.3688], ["C", 0.8333, 0.5, 0.3688], ["C", 0.0, 0.8333, 0.3688], ["C", 0.0, 0.3333, 0.3688], ["H", 0.1667, 0.6667, 0.3452], ["H", 0.3333, 0.0, 0.3452], ["H", 0.1667, 0.1667, 0.3452], ["H", 0.3333, 0.5, 0.3452], ["H", 0.5, 0.8333, 0.3452], ["H", 0.5, 0.3333, 0.3452], ["H", 0.6667, 0.6667, 0.3452], ["H", 0.8333, 0.0, 0.3452], ["H", 0.6667, 0.1667, 0.3452], ["H", 0.8333, 0.5, 0.3452], ["H", 0.0, 0.8333, 0.3452], ["H", 0.0, 0.3333, 0.3452], ["Si", 0.9981, 0.5014, 0.0006], ["Si", 0.1631, 0.832, 0.9989], ["Si", 0.9991, 0.0058, 0.9999], ["Si", 0.167, 0.3351, 0.0017], ["Si", 0.3337, 0.6687, 0.0001], ["Si", 0.3319, 0.1691, 0.0009], ["Si", 0.4977, 0.4991, 0.9999], ["Si", 0.6652, 0.8351, 0.0001], ["Si", 0.4999, 0.0004, 0.0001], ["Si", 0.6682, 0.3349, 0.0004], ["Si", 0.8334, 0.6699, 0.0], ["Si", 0.8335, 0.1704, 0.0009], ["C", 0.1663, 0.6678, 0.0134], ["C", 0.3316, 0.0001, 0.0124], ["C", 0.166, 0.1678, 0.0149], ["C", 0.3335, 0.5024, 0.0141], ["C", 0.4993, 0.8345, 0.0146], ["C", 0.5009, 0.3344, 0.0139], ["C", 0.6653, 0.6674, 0.0129], ["C", 0.8315, 0.0018, 0.0138], ["C", 0.6657, 0.1671, 0.014], ["C", 0.8327, 0.5031, 0.0144], ["C", 0.9999, 0.8376, 0.0132], ["C", 0.0002, 0.3357, 0.0145], ["Si", 0.1666, 0.6668, 0.0553], ["Si", 0.3327, 0.9996, 0.0551], ["Si", 0.1663, 0.1665, 0.056], ["Si", 0.3334, 0.5006, 0.0556], ["Si", 0.4999, 0.8335, 0.0557], ["Si", 0.5004, 0.3336, 0.0555], ["Si", 0.6662, 0.6665, 0.0552], ["Si", 0.8328, 0.0002, 0.0555], ["Si", 0.6664, 0.1663, 0.0556], ["Si", 0.8331, 0.5006, 0.0557], ["Si", 0.0002, 0.8343, 0.0552], ["Si", 0.0001, 0.3338, 0.0559], ["C", 0.1667, 0.5, 0.0694], ["C", 0.3333, 0.8333, 0.0694], ["C", 0.1667, 1.0, 0.0694], ["C", 0.3333, 0.3333, 0.0694], ["C", 0.5, 0.6667, 0.0694], ["C", 0.5, 0.1667, 0.0694], ["C", 0.6667, 0.5, 0.0694], ["C", 0.8333, 0.8333, 0.0694], ["C", 0.6667, 1.0, 0.0694], ["C", 0.8333, 0.3333, 0.0694], ["C", 0.0, 0.6667, 0.0694], ["C", 0.0, 0.1667, 0.0694], ["Si", 0.1667, 0.5, 0.1112], ["Si", 0.3333, 0.8333, 0.1112], ["Si", 0.1667, 1.0, 0.1112], ["Si", 0.3333, 0.3333, 0.1112], ["Si", 0.5, 0.6667, 0.1112], ["Si", 0.5, 0.1667, 0.1112], ["Si", 0.6667, 0.5, 0.1112], ["Si", 0.8333, 0.8333, 0.1112], ["Si", 0.6667, 1.0, 0.1112], ["Si", 0.8333, 0.3333, 0.1112], ["Si", 0.0, 0.6667, 0.1112], ["Si", 0.0, 0.1667, 0.1112], ["C", 0.1667, 0.6667, 0.1251], ["C", 0.3333, 0.0, 0.1251], ["C", 0.1667, 0.1667, 0.1251], ["C", 0.3333, 0.5, 0.1251], ["C", 0.5, 0.8333, 0.1251], ["C", 0.5, 0.3333, 0.1251], ["C", 0.6667, 0.6667, 0.1251], ["C", 0.8333, 0.0, 0.1251], ["C", 0.6667, 0.1667, 0.1251], ["C", 0.8333, 0.5, 0.1251], ["C", 0.0, 0.8333, 0.1251], ["C", 0.0, 0.3333, 0.1251], ["Si", 0.1667, 0.6667, 0.1668], ["Si", 0.3333, 0.0, 0.1668], ["Si", 0.1667, 0.1667, 0.1668], ["Si", 0.3333, 0.5, 0.1668], ["Si", 0.5, 0.8333, 0.1668], ["Si", 0.5, 0.3333, 0.1668], ["Si", 0.6667, 0.6667, 0.1668], ["Si", 0.8333, 0.0, 0.1668], ["Si", 0.6667, 0.1667, 0.1668], ["Si", 0.8333, 0.5, 0.1668], ["Si", 0.0, 0.8333, 0.1668], ["Si", 0.0, 0.3333, 0.1668], ["C", 1.0, 0.5, 0.1806], ["C", 0.1667, 0.8333, 0.1806], ["C", 0.0, 0.0, 0.1806], ["C", 0.1667, 0.3333, 0.1806], ["C", 0.3333, 0.6667, 0.1806], ["C", 0.3333, 0.1667, 0.1806], ["C", 0.5, 0.5, 0.1806], ["C", 0.6667, 0.8333, 0.1806], ["C", 0.5, 1.0, 0.1806], ["C", 0.6667, 0.3333, 0.1806], ["C", 0.8333, 0.6667, 0.1806], ["C", 0.8333, 0.1667, 0.1806], ["Si", 1.0, 0.5, 0.2224], ["Si", 0.1667, 0.8333, 0.2224], ["Si", 0.0, 0.0, 0.2224], ["Si", 0.1667, 0.3333, 0.2224], ["Si", 0.3333, 0.6667, 0.2224], ["Si", 0.3333, 0.1667, 0.2224], ["Si", 0.5, 0.5, 0.2224], ["Si", 0.6667, 0.8333, 0.2224], ["Si", 0.5, 1.0, 0.2224], ["Si", 0.6667, 0.3333, 0.2224], ["Si", 0.8333, 0.6667, 0.2224], ["Si", 0.8333, 0.1667, 0.2224], ["C", 0.1667, 0.6667, 0.2363], ["C", 0.3333, 0.0, 0.2363], ["C", 0.1667, 0.1667, 0.2363], ["C", 0.3333, 0.5, 0.2363], ["C", 0.5, 0.8333, 0.2363], ["C", 0.5, 0.3333, 0.2363], ["C", 0.6667, 0.6667, 0.2363], ["C", 0.8333, 0.0, 0.2363], ["C", 0.6667, 0.1667, 0.2363], ["C", 0.8333, 0.5, 0.2363], ["C", 0.0, 0.8333, 0.2363], ["C", 0.0, 0.3333, 0.2363], ["H", 0.1667, 0.6667, 0.2599], ["H", 0.3333, 0.0, 0.2599], ["H", 0.1667, 0.1667, 0.2599], ["H", 0.3333, 0.5, 0.2599], ["H", 0.5, 0.8333, 0.2599], ["H", 0.5, 0.3333, 0.2599], ["H", 0.6667, 0.6667, 0.2599], ["H", 0.8333, 0.0, 0.2599], ["H", 0.6667, 0.1667, 0.2599], ["H", 0.8333, 0.5, 0.2599], ["H", 0.0, 0.8333, 0.2599], ["H", 0.0, 0.3333, 0.2599], ["Ti", 0.1561, 0.9609, 0.6658], ["O", 0.4171, 0.8052, 0.7941], ["O", 0.4096, 0.3054, 0.8538], ["O", 0.5254, 0.063, 0.7664], ["Ti", 0.8348, 0.3541, 0.9404], ["O", 0.491, 0.3644, 0.6938], ["O", 0.339, 0.3079, 0.7516], ["Ti", 0.1965, 0.321, 0.7326], ["Ti", 0.7703, 0.718, 0.7646], ["O", 0.7793, 0.2406, 0.7988], ["O", 0.9946, 0.0312, 0.9641], ["O", 0.32, 0.1201, 0.8125], ["O", 0.1781, 0.3472, 0.6405], ["O", 0.2959, 0.5448, 0.739], ["O", 0.7883, 0.4611, 0.6905], ["O", 0.3113, 0.7617, 0.8625], ["Ti", 0.3686, 0.3506, 0.6658], ["O", 0.7692, 0.3747, 0.75], ["O", 0.2559, 0.3937, 0.692], ["O", 0.5023, 0.988, 0.9637], ["O", 0.3998, 0.2534, 0.9098], ["O", 0.6929, 0.8525, 0.6417], ["O", 0.3123, 0.1687, 0.6438], ["O", 0.814, 0.9775, 0.6916], ["O", 0.0559, 0.1379, 0.7226], ["O", 0.1443, 0.8141, 0.9628], ["Ti", 0.9185, 0.916, 0.8873], ["O", 0.9837, 0.4976, 0.9645], ["Ti", 0.1583, 0.9607, 0.8021], ["O", 0.0995, 0.3337, 0.7668], ["O", 0.7296, 0.7542, 0.8969], ["O", 0.2981, 0.9542, 0.6865], ["O", 0.6844, 0.2817, 0.9063], ["Ti", 0.7181, 0.1915, 0.7612], ["Ti", 0.5886, 0.6036, 0.8786], ["O", 0.5297, 0.3736, 0.7979], ["Ti", 0.914, 0.5612, 0.7566], ["O", 0.1601, 0.3849, 0.8679], ["Ti", 0.9977, 0.1755, 0.9408], ["O", 0.6729, 0.4791, 0.8729], ["O", 0.3141, 0.6645, 0.6415], ["Si", 0.4556, 0.8999, 0.8757], ["O", 0.1059, 0.6022, 0.7498], ["Si", 0.8811, 0.0292, 0.7251], ["O", 0.5951, 0.5377, 0.7504], ["O", 0.1695, 0.2554, 0.9173], ["O", 0.006, 0.0017, 0.7994], ["Si", 0.4614, 0.4339, 0.7731], ["O", 0.655, 0.8376, 0.9637], ["O", 0.8512, 0.6445, 0.732], ["Si", 0.4654, 0.2573, 0.8246], ["Si", 0.2463, 0.6585, 0.7277], ["Ti", 0.1471, 0.6818, 0.8404], ["O", 0.8417, 0.887, 0.7446], ["Ti", 0.9869, 0.2333, 0.878], ["O", 0.3671, 0.8183, 0.7375], ["Ti", 0.5188, 0.2284, 0.8856], ["O", 0.6856, 0.3327, 0.9646], ["O", 0.1711, 0.8323, 0.64], ["O", 0.849, 0.1922, 0.9643], ["O", 0.1354, 0.563, 0.8103], ["O", 0.6935, 0.1632, 0.6886], ["Si", 0.8904, 0.9993, 0.8226], ["O", 0.6821, 0.3292, 0.6403], ["Ti", 0.731, 0.1495, 0.8334], ["Ti", 0.5643, 0.7944, 0.8163], ["O", 0.8435, 0.6803, 0.9636], ["O", 0.9913, 0.3635, 0.6895], ["Ti", 0.8246, 0.451, 0.8798], ["O", 0.9842, 0.5834, 0.861], ["O", 0.3774, 0.503, 0.7913], ["O", 0.4286, 0.0325, 0.8844], ["O", 0.9993, 0.4798, 0.6413], ["O", 0.5107, 0.8618, 0.6869], ["Ti", 0.1425, 0.4677, 0.668], ["O", 0.5795, 0.9579, 0.8494], ["O", 0.4791, 0.4824, 0.9638], ["O", 0.0069, 0.9854, 0.6408], ["O", 0.4196, 0.4916, 0.8987], ["O", 0.8389, 0.2878, 0.8627], ["O", 0.8935, 0.0549, 0.9073], ["O", 0.5815, 0.2206, 0.8403], ["O", 0.8166, 0.1613, 0.641], ["Ti", 0.2694, 0.3067, 0.8803], ["O", 0.9188, 0.1502, 0.8386], ["Ti", 0.9869, 0.7135, 0.9384], ["O", 0.1695, 0.3284, 0.9655], ["Ti", 0.8296, 0.8139, 0.6666], ["O", 0.9996, 0.8626, 0.6879], ["O", 0.4856, 0.4907, 0.6407], ["Ti", 0.6698, 0.5132, 0.708], ["O", 0.3479, 0.6828, 0.9637], ["O", 0.5013, 0.9826, 0.6409], ["O", 0.2374, 0.9008, 0.7737], ["O", 0.9529, 0.3072, 0.9155], ["O", 0.8856, 0.662, 0.7857], ["Si", 0.3886, 0.9003, 0.7688], ["Ti", 0.5016, 0.8355, 0.9456], ["O", 0.8554, 0.8808, 0.848], ["Ti", 0.3423, 0.3294, 0.9424], ["O", 0.6547, 0.7262, 0.7927], ["Ti", 0.3549, 0.8349, 0.668], ["O", 0.504, 0.8499, 0.9053], ["O", 0.8968, 0.5333, 0.9168], ["O", 0.6899, 0.6692, 0.6901], ["O", 0.0091, 0.8377, 0.909], ["O", 0.7369, 0.9774, 0.8084], ["O", 0.1281, 0.8367, 0.8307], ["O", 0.8084, 0.1134, 0.7413], ["O", 0.0925, 0.1189, 0.8711], ["Ti", 0.6763, 0.0098, 0.6691], ["O", 0.2166, 0.6507, 0.6927], ["Ti", 0.8122, 0.3341, 0.6686], ["Ti", 0.2139, 0.5101, 0.7804], ["O", 0.3268, 0.1837, 0.9649], ["O", 0.8342, 0.6861, 0.6402], ["O", 0.5328, 0.6733, 0.8469]]}, "definitions": "The barrier for holes is the channel's valence edge less the insulator's, and that for electrons is the insulator's conduction edge less the channel's. By our own rule, the glass's valence edge passes over one filled level for every 20 anions, which in oxides usually puts it 0.2 to 0.7 eV under the highest, and with nitrogen can put it further. Its conduction edge passes over up to as many empty levels that are spread over fewer than ten atoms.", "notes_on_the_results": {"known_limit": "Against 12 measured cases on GaN and SiC, ten of this method's conduction edges were within about 0.8 eV, as often high as low. MgO's was about 3 eV too low, and that of an oxide of Al and Ti 1.5 eV too high. So a change in the barrier for electrons between insulators was no better than predicting none. "}, "run_times": ["r²SCAN and HSE06 on the channel's crystal (8 atoms): 8 s on 16 vCPUs (Intel Xeon).", "melt, quench and vibrations of the glass with PET-MAD, 6 runs (105 atoms): 2,420 to 3,205 s each on 4 vCPUs (AMD EPYC).", "r²SCAN relaxation of the glass in the DFT code, 6 runs (105 atoms): 201 to 1,240 s each on 16 vCPUs (AMD EPYC, Intel Xeon).", "levels of the glass in the DFT code, once with HSE06 and twice with dielectric-dependent PBE0, 6 runs (105 atoms): 332 to 901 s each on 16 vCPUs (AMD EPYC, Intel Xeon).", "melt and quench of the insulator on the channel with PET-MAD, 10 runs (285 atoms): 580 to 1,775 s each on 16 vCPUs (AMD EPYC, Intel Xeon).", "r²SCAN relaxation of the stack in the DFT code, 10 runs (381 atoms): 153 to 373 s each on 16 vCPUs (AMD EPYC, Intel Xeon)."]}